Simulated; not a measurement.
{"fragment": "HI", "formula": "HI", "face": "Mo₃Si(110)", "about": "Part of a network of reactions for the thermal atomic layer deposition of Mo3Si on itself. The slab was cut from the crystal at rev-vdW-DF2's lattice (a = 4.891 Å), and is 6.7 Å thick, with its lowest 44% of atoms held and Si outermost. In rev-vdW-DF2 it had the lowest surface energy of 15 endings of 5 low-index faces that aren't polar, each in its smallest cell, at chemical potentials midway between those of the film's equilibria with its two neighbouring solids. In rev-vdW-DF2's tests of this slab with Cl, CO and an adatom, a finer k-mesh than the energies' moved an energy of adsorption by up to 0.008 eV (0.5%), a wider cell (where the site was the same) by 0.005 eV (0.3%), and more held layers by 0.05 eV (3.1%), where the percentages are of those energies' mean size.", "method": "Plane-wave PAW DFT. rev-vdW-DF2 made the structures and vibrations, from starts that learned potentials proposed, and r²SCAN+rVV10, optB88-vdW and RPBE are single points on those structures. optB88-vdW is close kin to rev-vdW-DF2, so their agreement shows little, and RPBE has no dispersion, so it binds large fragments too weakly. A star marks what is adsorbed. Each fragment is alone in its cell on a clean face, where a film that grows is crowded and rough. Energies are electronic, with no zero-point energy unless they say so. The slab is Mo48Si24, with its lowest 32 atoms held, in a cell of 1.35 nm² by 25 Å, with a dipole correction. Its k-mesh is 2×2 shifted for structures and 3×3 shifted for energies, which are extrapolated from a Gaussian smearing of 0.2 eV. Each energy had a search for lower electronic states. rev-vdW-DF2's also tested for a magnet, and the other methods have spin only where it found one. Free molecules and solids were relaxed in rev-vdW-DF2 too, in cells and meshes of their own, and each method has one cutoff for them and the slab. Atoms count as bonded within 1.22 times the sum of their covalent radii plus 0.1 Å, and hollows of different stacking aren't told apart. Wavenumbers are with the slab held still, so by the reduced mass the stretch of a bond to one of its atoms is too low, by up to about half where that atom is much the lighter.", "search": "The learned potential PET-MAD relaxed 32 starts, which were made by docking it at random sites. It then tried 16 changes to the lowest. Another learned potential relaxed 48 more starts. DFT relaxed 4 of the proposed structures.", "known_errors": ["Against 9 binding energies of H, O and small molecules on Ru, Rh and Ir, derived from measurements, the mean absolute error was 0.33 eV (29% of the mean size) in rev-vdW-DF2, 0.49 (43%) in r²SCAN+rVV10, 0.33 (29%) in optB88-vdW and 0.29 (25%) in RPBE. In rev-vdW-DF2, all of them were too strong. RPBE's error is mostly that of NH₃ and two alkanes, which it binds too weakly or not at all. In rev-vdW-DF2, 7 differences between them of over 0.2 eV (0.61 on average) were 25% off, and 100% had the right sign. So rev-vdW-DF2 missed our pass mark (0.2 eV and 25%, with differences under 50% off and 85% right in sign). Trends between faces are barely tested. No measured case had a halogen, a precursor or a large ligand, or was on Mo or a compound.", "A random 75 early fragments were searched again, about three times as hard and from another seed. In rev-vdW-DF2 that found a state over 0.1 eV lower (3% of a mean formation energy) in 6 of them, by at most 0.8 eV. The larger ones among them had had about 50 to 65 starts on PET-MAD, where later ones have 112."], "first_starts_that_became_something_else_on_PET-MAD": {"H* + I*": 20}, "adsorption_energy_eV": {"reaction": "HI(g) → HI*", "rev-vdW-DF2": -0.54, "r²SCAN+rVV10": -0.56, "optB88-vdW": -0.55, "RPBE": -0.03, "range": "0.53 eV, 126% of their mean size (0.02 eV without RPBE)", "signs": "too near zero to tell"}, "desorption": {"about": "Whole, by detailed balance with an ideal gas, assuming that every collision sticks with no barrier, on 15 sites a nm². It may react sooner. The adsorbate's atoms vibrate harmonically on a rigid slab, with imaginary modes and those under 50 cm⁻¹ raised to that, which understates the entropy of what is loosely bound.", "°C": [200, 300, 400], "rev-vdW-DF2_zero_point_change_on_adsorbing_eV": 0.04, "free_energy_of_adsorption_at_10_Pa_eV": {"rev-vdW-DF2": [0.54, 0.75, 0.97], "r²SCAN+rVV10": [0.52, 0.74, 0.95], "optB88-vdW": [0.53, 0.75, 0.96]}, "log10_rate_constant_per_s": {"rev-vdW-DF2": [9.6, 10.4, 11.0], "r²SCAN+rVV10": [9.4, 10.3, 10.9], "optB88-vdW": [9.5, 10.4, 11.0], "range": [0.2, 0.1, 0.1]}, "unbound_at_this_structure_or_too_weakly_bound_for_a_rate_in": ["RPBE"]}, "in_rev-vdW-DF2": {"bonded": "I to 1 Mo", "bonds_to_the_slab_Å": {"I1–Mo(s)": [2.91]}, "own_bonds_Å": {"I1–H2": 1.66}, "bader_charge_e": 0.03, "bader_charges_e": {"I1": 0.11, "H2": -0.07}, "work_function_eV": {"clean": 4.7, "with_it": 4.39}, "d_band_centre_of_the_bonded_atoms_when_clean_eV": -0.28, "largest_move_of_a_slab_atom_Å": 0.13, "wavenumbers_cm-1": "34 47 81 205 437 1975", "structure_Å": "I1 0.00 0.00 2.39; H2 1.18 -1.00 3.00; Mo(s) -0.12 -0.52 -0.47"}, "doubts": ["Some of these results are doubtful; see the notes after them."], "notes_on_the_results": {"doubts": ["In DFT 1 of its 4 starts didn't stay whole, and the lowest of those became H* + I*, so this minimum may be a high and short-lived one, whose energy is no guide to how strongly the face binds it."]}, "run_times": ["a search for a fragment's poses with the learned potential PET-MAD (74 atoms): 96 s on 16 vCPUs (AMD EPYC).", "relaxations with a learned potential, and not DFT (74 atoms): 4 s on one shared H100.", "rev-vdW-DF2 relaxation of a slab, 5 runs (72 to 74 atoms): 31 to 371 s each on 16 vCPUs (AMD EPYC, Intel Xeon).", "rev-vdW-DF2 single point on a slab, with a search for lower electronic states, 3 runs (72 to 74 atoms): 15 to 396 s each on 16 vCPUs (AMD EPYC).", "r²SCAN+rVV10 single point on a slab, with a search for lower electronic states, 2 runs (72 to 74 atoms): 108 to 188 s each on 16 vCPUs (AMD EPYC).", "optB88-vdW single point on a slab, with a search for lower electronic states, 2 runs (72 to 74 atoms): 43 to 81 s each on 16 vCPUs (AMD EPYC).", "RPBE single point on a slab, with a search for lower electronic states, 2 runs (72 to 74 atoms): 35 to 56 s each on 16 vCPUs (AMD EPYC).", "rev-vdW-DF2 force constants of an adsorbate by finite differences in the DFT code (74 atoms): 229 s on 16 vCPUs (AMD EPYC)."]}